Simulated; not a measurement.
{"formula": "Ba2BiSbO6", "space_group": "C2/m", "property": "point defect", "of": {"defect": "Pb on Bi's site"}, "method": {"name": "HSE06 supercell at one k-point, with the atoms held where r²SCAN left them after a search in PBEsol, and corrected for its size", "program": "VASP 6.6.1, with our DFT code for the band gap and the permittivities, and pydefect 0.10.1 for the correction", "known_error": "Only two deep acceptors' levels were checked, which were 0.06 and 0.13 eV deeper than measured."}, "notes": ["Charges from +1 to −1 were calculated, in a supercell of 60 atoms whose images lie 10.5 Å apart. There, at one mean-value k-point, away from Γ, VASP relaxed nine defect structures with PBEsol, and then, with r²SCAN, the best at each charge that the defect held. A relaxation stops, often at its first step in the second functional, once it is predicted to gain under 4 meV more in the first or 8 meV in the second, and that gain is counted. One that runs out of steps may have up to 50 meV left. The size correction (after Kumagai and Oba) uses a static permittivity of 28 to 32 by axis.", "Spin–orbit coupling is left out, and could move a level in the 6p shell of Pb by half an eV or more, though hardly one in its 6s shell.", "Only the nearest neighbours are listed, so longer bonds may be left out.", "In such a compound of Bi, HSE06's gap may be too wide as well as too narrow, and the levels' depths err with it.", "The remaining notes are on the crystal's structure and ground state.", "With spin–orbit coupling a gap in r²SCAN is usually too narrow, so it needn't be nearer the real one than the gap without."], "structure": {"cell": {"a": 10.465, "b": 6.041, "c": 6.094, "beta": 125.32}, "sites": [["Ba", "4i", 0.2489, 0, 0.7459], ["Bi", "2a", 0, 0, 0], ["Sb", "2d", 0, 0.5, 0.5], ["O", "4i", 0.2692, 0, 0.2141], ["O", "8j", 0.0294, 0.2666, 0.2999]], "relaxed_in": "r²SCAN", "starting_structure": "a measured one from the Crystallography Open Database"}, "values": {"host_band_gap_eV": 2.81, "stable_charges": [1, -1], "transition_levels": [{"charges": "+1/-1", "above_valence_band_eV": 0.9, "below_conduction_band_eV": 1.91}]}, "ground_state": {"method": "r²SCAN", "program": "our DFT code", "energy_above_hull_meV_per_atom": 0, "magnetic_order": "none"}, "notes_on_the_results": {"notes": ["VASP then ran HSE06 on three of the defect's structures and on the perfect cell, with the atoms held. Those are the states that were stable in r²SCAN or might become so, and the hybrid hasn't tested any other charge. The valence-band top is the perfect cell's highest level, moved by r²SCAN's step from its k-point to the true top, and the gap of 2.8 eV is HSE06's by our DFT code. These values leave out spin–orbit coupling, which narrows the ground state's gap by 0.26 eV.", "As the Fermi level rises through the gap, the defect's charge goes from +1 to −1. (+1/−1) lies 0.90 eV above the valence-band top and 1.91 eV below the conduction-band bottom. It takes more than one electron at once (negative U), and there the charge 0 lies 0.15 eV higher.", "Counting from the valence-band top, the study from r²SCAN's energies, in the same gap, has (+1/−1) at 1.01 eV.", "At a charge of −1, it has 6 O at 2.39 Å, where Bi had 6 O at 2.32 Å. At a charge of +1, it has 6 O at 2.23 Å, where Bi had 6 O at 2.32 Å.", "The remaining notes are on the crystal's structure and ground state.", "Without spin–orbit coupling, a wide gap in r²SCAN of an oxide of Bi is typically within about 10% of the measured edge of absorption."]}, "run_times": {"this_property": ["Our DFT code, r²SCAN single point (10 atoms, 4×4×4 k-mesh): 8 s on 4 vCPUs (AMD EPYC).", "Our DFT code, HSE06 single point with band energies (10 atoms, 4×4×4 k-mesh, bands at 3 k-points): 40 s on 16 vCPUs (AMD EPYC).", "Our DFT code, r²SCAN single point with band energies (10 atoms, 5×5×5 k-mesh, bands at 4 k-points): 10 s on 4 vCPUs (AMD EPYC).", "Our DFT code, r²SCAN DFPT Γ-point phonons, permittivity and Born charges with their ground state (10 atoms, 4×4×4 k-mesh, further k-points of its own for the field's response): 22 s on 16 vCPUs (AMD EPYC).", "pydefect, finite-size charge corrections, 10 runs: 2 to 3 s each on 4 vCPUs, summing to 21 s.", "Its runs, timed or not, include those on the perfect crystal, and the semilocal search for the defect's structures."]}}